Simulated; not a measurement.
{"formula": "Cs2RbRuO4", "space_group": "C2", "property": "a calculation that gave no result", "of": {"calculation": "magnetocrystalline anisotropy", "settings": {"functional": "r2SCAN", "self-consistent": false}}, "method": {"name": "magnetocrystalline anisotropy, for the crystal as relaxed in r²SCAN", "program": "dft"}, "notes": ["The remaining notes are on the crystal's structure and ground state.", "r²SCAN can choose the wrong magnetic order, or give one to a crystal that really has none."], "caution": "The crystal's structure or ground state is in some doubt; see the notes after the results.", "structure": {"cell": {"a": 9.046, "b": 7.644, "c": 6.973, "beta": 130.34}, "sites": [["Cs", "2a", 0, 0, 0], ["Cs", "2b", 0, 0.7244, 0.5], ["Rb", "2a", 0, 0.5018, 0], ["Ru", "2b", 0, 0.2119, 0.5], ["O", "4c", 0.1454, 0.3101, 0.8132], ["O", "4c", 0.185, 0.096, 0.5179]], "relaxed_in": "r²SCAN", "starting_structure": "a calculated one from the Alexandria database"}, "ground_state": {"method": "r²SCAN", "program": "dft", "energy_above_hull_meV_per_atom": 39, "magnetic_order": "antiferromagnetic"}, "notes_on_the_results": {"notes": ["The anisotropy is not settled, since second variation couldn't be solved, and self-consistent runs alone aren't made for an order of so low a symmetry. The finest k-mesh has 48 points, with a smearing of 0.05 eV.", "The remaining notes are on the crystal's structure and ground state.", "The crystal's relaxation began in space group I-4 with 8 atoms in the primitive cell, and didn't keep that symmetry.", "Without a U, the gap in r²SCAN of a compound with moments on an open d shell can be several times too narrow.", "The ground state leaves out spin–orbit coupling, which is strong on Ru, and can change or remove the moments, and with them the order and any gap."]}, "run_times": {"this_calculation": ["r²SCAN single point with force-theorem magnetic anisotropy, stopped by an error (16 atoms, 48 k-points, spin-polarised): 89 s on 16 vCPUs (Intel Xeon).", "r²SCAN single point (16 atoms, 48 k-points, spin-polarised): 23 s on 16 vCPUs (Intel Xeon).", "pymatgen, Ewald sums of magnetic dipoles: 1 s on 4 vCPUs (AMD EPYC).", "Together these used 30 vCPU-minutes."]}}